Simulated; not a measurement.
{"step": "CH3C(CH3)N* → CH3CCH3* + N*", "face": "Ni₂Al₃(10-11)", "about": "Part of a network of reactions for the thermal atomic layer deposition of Ni2Al3 on itself. The slab was cut from the crystal at rev-vdW-DF2's lattice (a = 4.023, c = 4.895 Å), and is 8.5 Å thick, with its lowest 56% of atoms held and Al outermost. In rev-vdW-DF2 it had the lowest surface energy of 27 endings of 9 low-index faces that aren't polar, each in its smallest cell, at chemical potentials midway between those of the film's equilibria with its two neighbouring solids. In rev-vdW-DF2's tests of this slab with Cl, CO and an adatom, a finer k-mesh than the energies' moved an energy of adsorption by up to 0.01 eV (0.9%), a wider cell (where the site was the same) by 0.01 eV (0.9%), and more held layers by 0.04 eV (2.9%), where the percentages are of those energies' mean size.", "method": "Plane-wave PAW DFT in our DFT code. rev-vdW-DF2 made the structures and vibrations, from starts that learned potentials proposed, and r²SCAN+rVV10, optB88-vdW and RPBE are single points on those structures. optB88-vdW is close kin to rev-vdW-DF2, so their agreement shows little, and RPBE has no dispersion, so it binds large fragments too weakly. A star marks what is adsorbed. Each fragment is alone in its cell on a clean face, where a film that grows is crowded and rough. Energies are electronic, with no zero-point energy unless they say so. The slab is Al60Ni30, with its lowest 50 atoms held, in a cell of 1.21 nm² by 25 Å, with a dipole correction. Its k-mesh is 2×2 shifted for structures and 3×3 for energies, which are extrapolated from a Gaussian smearing of 0.2 eV. Each energy had a search for lower electronic states. rev-vdW-DF2's also tested for a magnet, and the other methods have spin only where it found one. Wavenumbers are with the slab held still, so by the reduced mass the stretch of a bond to one of its atoms is too low, by up to about half where that atom is much the lighter. Reactants and products are each at their lowest found, and apart, from runs that aren't among those timed here. Atoms count as bonded within 1.22 times the sum of their covalent radii plus 0.1 Å, and hollows of different stacking aren't told apart.", "search": "The learned potential PET-MAD began 18 scans and 40 guesses with the bonds half made, and refined the lowest, which it also tried at 24 other places. Another learned potential climbed from 32 copies of the lowest tops. DFT tried 2 of the lowest paths, and a lower one may exist. Moves between sites and conformers are taken to be faster than the step. One calculator jumped between all these structures, which is the likely cause of any warning on its trajectory's energy.", "known_errors": ["Against 15 barriers of small molecules on Ru, Rh, Ir and NiAl, derived from measurements (three are those of functionals that match molecular beams, one of them RPBE), the mean absolute error was 0.41 eV (46% of the mean size) in rev-vdW-DF2, 0.50 (55%) in r²SCAN+rVV10, 0.35 (39%) in optB88-vdW and 0.16 (18%) in RPBE. On average rev-vdW-DF2 put the 7 from the gas 0.56 eV (77%) too low, the 5 splittings on the surface 0.29 eV (31%) too low and the 3 recombinations 0.28 eV (22%) too high. In rev-vdW-DF2, 29 differences between them of over 0.2 eV (0.87 on average) were 58% off, and 86% had the right sign. So rev-vdW-DF2 missed our pass mark (0.2 eV and 25%, with differences under 50% off and 85% right in sign). RPBE met it. Trends between faces are barely tested. No measured case had a halogen, a precursor or a large ligand, or was on Mo or a silicide.", "A random 162 steps were searched again on PET-MAD alone, about three times as hard and from another seed. In rev-vdW-DF2 its top was over 0.1 eV lower (about 14% of a typical barrier) in 24, and that much higher in 11. Only 10 of the lower ones were converged saddles that lead to the products, and those were at most 0.5 eV lower.", "As a test of the program alone, VASP made r²SCAN+rVV10 single points on the same structures for 1099 steps of smaller fragments without spin. Its barriers differed from our DFT code's by a mean 0.004 eV (0.6% of their mean size), and by at most 0.03."], "outcome": "The top is a saddle that was converged on DFT's forces, with a negative curvature along its mode. DFT relaxations from its two sides gave the structures before and after it. Those could stop at 0.05 eV/Å, so either may be a shelf and no true minimum.", "top_above_the_reactants_eV": {"rev-vdW-DF2": 0.85, "r²SCAN+rVV10": 0.75, "optB88-vdW": 0.75, "RPBE": 0.75, "range": "0.10 eV, 13% of their mean size (0.10 eV without RPBE)"}, "reaction_energy_eV": {"rev-vdW-DF2": -0.82, "r²SCAN+rVV10": -0.92, "optB88-vdW": -0.91, "RPBE": -0.93, "range": "0.11 eV, 12% of their mean size (0.10 eV without RPBE)", "signs": "agree"}, "rates": {"about": "By transition-state theory, at kT/h over the highest in free energy of the top and the two sides, with no tunnelling, diffusion or count of equivalent paths. Where two fragments meet, a constant is per site, and is to be multiplied by both coverages. The adsorbate's atoms vibrate harmonically on a rigid slab, with imaginary modes and those under 50 cm⁻¹ raised to that, which understates the entropy of what is loosely bound.", "°C": [200, 300, 400], "forward": {"rev-vdW-DF2_zero_point_change_to_the_top_eV": -0.09, "rev-vdW-DF2_prefactor_over_the_top_at_300_°C_per_s": "5.1e+13", "log10_rate_constant_per_s": {"rev-vdW-DF2": [5.6, 7.1, 8.1], "r²SCAN+rVV10": [6.6, 7.9, 8.9], "optB88-vdW": [6.6, 7.9, 8.8], "RPBE": [6.6, 7.9, 8.9], "range": [1.0, 0.8, 0.8], "range_without_RPBE": [1.0, 0.8, 0.8]}}, "backward": {"rev-vdW-DF2_zero_point_change_to_the_top_eV": -0.05, "rev-vdW-DF2_prefactor_over_the_top_at_300_°C_per_s": "3.5e+13", "log10_rate_constant_per_s": {"rev-vdW-DF2": [-3.8, -0.7, 1.5], "r²SCAN+rVV10": [-3.8, -0.7, 1.5], "optB88-vdW": [-3.7, -0.6, 1.5], "RPBE": [-3.9, -0.8, 1.4], "range": [0.2, 0.2, 0.1], "range_without_RPBE": [0.1, 0.1, 0.0]}}}, "in_rev-vdW-DF2": {"apart": {"CH3C(CH3)N*": "C to 1 Al; N to 4 Al", "CH3CCH3*": "C to 2 Al", "N*": "N to 4 Al"}, "along_the_path": {"before": {"eV_against_the_top_on_the_structures_mesh": -0.84, "parting_C5–N10_Å": 1.52, "bonded": "C to 1 Al; N to 4 Al"}, "top": {"eV_against_the_top_on_the_structures_mesh": 0.0, "parting_C5–N10_Å": 2.47, "bonded": "C to 1 Al; N to 4 Al"}, "after": {"eV_against_the_top_on_the_structures_mesh": -1.46, "parting_C5–N10_Å": 3.46, "bonded": "C to 2 Al; N to 4 Al"}}, "at_the_top": {"bonds_to_the_slab_Å": {"C5–Al(s)": [2.0], "N10–Al(s)": [1.92, 1.95, 1.95, 2.09]}, "own_bonds_Å": {"C1–C5": 1.49, "C5–C6": 1.49}, "bader_charge_e": -2.78, "bader_charges_e": {"C1": 0.0, "C5": -0.53, "C6": 0.0, "N10": -2.29}, "work_function_eV": {"clean": 3.87, "with_it": 3.53}, "moment_of_the_cell_μB": 0.31, "largest_move_of_a_slab_atom_Å": 0.39, "wavenumbers_cm-1": "98i 79 83 124 130 227 251 264 365 449 484 508 829 878 955 965 1148 1162 1310 1321 1379 1401 1404 1427 2864 2867 2908 2910 2949 2950", "structure_Å": "C1 0.00 0.00 3.04; H2 0.63 0.72 3.60; H3 -0.47 -0.65 3.80; H4 0.69 -0.60 2.42; C5 -0.99 0.77 2.25; C6 -2.13 1.29 3.05; H7 -2.99 1.62 2.43; H8 -1.79 2.19 3.60; H9 -2.49 0.57 3.81; N10 -1.95 -0.83 0.63; Al(s) -0.90 0.93 0.26; Al(s) -0.36 -1.69 -0.10; Al(s) -3.46 0.16 -0.10; Al(s) -2.88 -2.39 0.00"}}, "run_times": ["a search for a fragment's poses with the learned potential PET-MAD (100 atoms): 636 s on 16 vCPUs (AMD EPYC).", "a search for a step's saddles with the learned potential PET-MAD (100 atoms): 1,014 s on 16 vCPUs (Intel Xeon).", "rev-vdW-DF2 search for a saddle and its ends in our DFT code, with the learned potential PET-MAD choosing the steps (100 atoms): 1,134 s on 16 vCPUs (Intel Xeon).", "rev-vdW-DF2 relaxation of a slab in our DFT code (90 atoms): 31 s on 16 vCPUs (AMD EPYC).", "rev-vdW-DF2 single point on a slab in our DFT code, with a search for lower electronic states, 3 runs (90 to 100 atoms): 43 to 650 s each on 16 vCPUs (AMD EPYC, Intel Xeon).", "r²SCAN+rVV10 single point on a slab in our DFT code, with a search for lower electronic states, 2 runs (90 to 100 atoms): 135 to 486 s each on 16 vCPUs (AMD EPYC).", "optB88-vdW single point on a slab in our DFT code, with a search for lower electronic states, 2 runs (90 to 100 atoms): 32 to 296 s each on 16 vCPUs (AMD EPYC).", "RPBE single point on a slab in our DFT code, with a search for lower electronic states, 2 runs (90 to 100 atoms): 42 to 527 s each on 16 vCPUs (AMD EPYC, Intel Xeon).", "searches for saddles and their ends with a learned potential, and not DFT (100 atoms): 16 s on one shared H100.", "rev-vdW-DF2 force constants of an adsorbate by finite differences in our DFT code, 2 runs (100 atoms): 970 to 1,435 s each on 16 vCPUs (Intel Xeon)."]}